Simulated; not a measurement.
{"formula": "Ca2IrSi", "space_group": "R3m", "property": "electron–phonon coupling and superconductivity", "method": {"name": "Harmonic phonons and their coupling to the electrons by linear response in PBEsol, with spin–orbit coupling, and then the isotropic Eliashberg equations, with an assumed μ* of 0.13, the conventional value (arXiv:cond-mat/9604124), which we take at the phonons' root mean square energy", "program": "dft", "known_error": "In our tests on 11 heavy superconductors it gave 0.4 to 3.4 times the measured transition temperatures, and typically 0.8 times."}, "notes": ["The mesh of phonons stands for a supercell 12 Å wide. The electrons' smearing of 0.4 eV, with which the phonons were calculated, can hide a weak charge-density wave. For the sums over the Fermi surface, the phonons and their coupling were interpolated onto a much denser mesh.", "Our own script gets the gap at 0 K, which is Δ and not 2Δ, from the isotropic transition by Mitrović's fit, the coherence length from that gap, and the penetration depth from λ and the plasma energy, as means over directions for a crystal without defects.", "It's in PBEsol since we don't run r²SCAN's linear response with spin–orbit coupling."], "caution": "Some of these results are doubtful; see the notes after them.", "values": {"electron_phonon_coupling_lambda": 0.6, "lambda_by_the_element_that_moves": {"Ca": 0.18, "Ir": 0.32, "Si": 0.11}, "three_lowest_branches_share_of_lambda_percent": 67, "most_strongly_coupled_share_of_the_zone_that_gives_half_of_lambda_percent": 39, "superconducting_temperature_K": 1.6, "superconducting_temperature_at_other_mu_star_K": {"0.10": 2.4, "0.16": 1.0}, "superconducting_temperature_anisotropic_K": 2.5, "superconducting_temperature_by_mcmillans_formula_K": 1.9, "superconducting_temperature_by_allen_and_dynes_formula_K": 2.0, "superconducting_gap_meV": 0.25, "gap_spread_percent": 110, "london_penetration_depth_nm": 64, "coherence_length_nm": 230, "sommerfeld_coefficient_with_phonon_enhancement_mJ_per_K2_per_mol_of_formula_units": 12, "states_of_both_spins_at_fermi_level_per_eV_per_atom": 0.82, "plasma_energy_eV": 3.9, "root_mean_square_fermi_speed_1e6_m_per_s": 0.44, "coupling_weighted_logarithmic_mean_phonon_energy_meV": 10, "coupling_weighted_root_mean_square_phonon_energy_meV": 17, "lambda_times_mean_square_phonon_energy_meV2": 180, "phonon_energy_below_which_half_of_lambda_lies_meV": 7.8, "highest_phonon_energy_meV": 48}, "structure": {"cell": {"a": 4.072, "c": 22.945}, "sites": [["Ca", "3a", 0, 0, 0], ["Ca", "3a", 0, 0, 0.1734], ["Ir", "3a", 0, 0, 0.4198], ["Si", "3a", 0, 0, 0.7534]], "relaxed_in": "r²SCAN+rVV10", "starting_structure": "a calculated one from the Alexandria database"}, "ground_state": {"method": "r²SCAN+rVV10", "program": "dft", "energy_above_hull_meV_per_atom": 61, "magnetic_order": "none"}, "notes_on_the_results": {"notes": ["A separate calculation in r²SCAN, without spin–orbit coupling, found an imaginary harmonic phonon, of 2.1i meV. So the crystal may distort, or its softest phonons may depend much on the method or the meshes, and these values may be well off.", "The values aren't for the structure given, but for the one to which it relaxes again in PBEsol without dispersion forces or spin–orbit coupling, where its volume is 1.0% smaller and its cell's proportions change by 2%.", "The density of states is averaged over much less than 0.1 eV, and a mean over that range differs from it.", "The anisotropic transition temperature is from equations that let the gap vary over the Fermi surface, and follow the density of states away from the Fermi level. At a quarter of that temperature, the middle 90% of the states at the Fermi level have gaps of 0.15 to 0.50 meV, a spread of 113% of their mean.", "With an eighth of the points on the mesh for the Fermi surface, λ comes out 1% lower, and the transition within 0.1 K. The full mesh's density of states is within 3% of the converged one. The phonons' own mesh wasn't refined. At q = (0, 0, 1.5) and q = (0.5, 0, 0.5) in the reciprocal axes of the cell that is given, where a distortion would double the primitive cell, the phonons are merely interpolated, so an instability there could be missed."]}, "run_times": {"this_property": ["PBEsol single point (4 atoms, 100 k-points): 9 s on 4 vCPUs (Intel Xeon).", "PBEsol relaxation (4 atoms, 392 k-points, 7 steps): 9 s on 4 vCPUs (Intel Xeon).", "PBEsol relaxation (4 atoms, 2,048 k-points, 5 steps): 28 s on 16 vCPUs (Intel Xeon).", "PBEsol+SOC DFPT electron–phonon coupling with its ground state, Boltzmann resistivity and Eliashberg equations (4 atoms, 432 k-points, 16-point q-mesh, 8,192-point fine k- and q-mesh): 12 min on 60 vCPUs (Intel Xeon).", "Together these used 12 vCPU-hours."]}}